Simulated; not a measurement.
{"formula": "LaYTe6", "space_group": "Amm2", "property": "one free layer's structure and bands, and the energy to peel it off the crystal", "method": {"name": "r²SCAN+rVV10", "program": "dft", "known_error": "In our tests its exfoliation energies lay within the wide scatter of measurements for three crystals and 35% under the one measurement for a fourth, and of gapless layers only graphene has been compared, whose work function it put 0.3 eV too low."}, "notes": ["The layer's values leave out spin–orbit coupling.", "The shortest contact between the crystal's layers is Te–Te.", "The layer was relaxed with about 14 Å of vacuum between its images, keeping its symmetry, and wasn't tested for distortions or unstable vibrations. Its cell is converged to about 0.3% by its stress, with any steps made between relaxations in fixed cells.", "The space group and the ground state are the bulk crystal's, as are the sizes of the errors in the later notes, though their warnings about the method hold for the layer too."], "structure": {"free_layer": {"layer_group_in_its_standard_setting": "pmm2", "cell": {"a": 4.325, "b": 4.406, "gamma": 90.0}, "columns": ["element", "x", "y", "height_Å"], "atoms": [["La", 0.0, 0.0, -2.05], ["Y", 0.5, 0.5, 2.167], ["Te", 0.5, 0.0, -4.673], ["Te", 0.0, 0.5, -4.661], ["Te", 0.5, 0.5, -1.05], ["Te", 0.0, 0.0, 1.289], ["Te", 0.5, 0.0, 4.671], ["Te", 0.0, 0.5, 4.673]], "relaxed_in": "r²SCAN+rVV10"}, "bulk_crystal": {"cell": {"a": 4.396, "b": 4.331, "c": 26.181}, "sites": [["La", "2a", 0, 0, 0], ["Y", "2b", 0.5, 0, 0.3389], ["Te", "2a", 0, 0, 0.2431], ["Te", "2a", 0, 0, 0.6002], ["Te", "2a", 0, 0, 0.8724], ["Te", "2b", 0.5, 0, 0.0999], ["Te", "2b", 0.5, 0, 0.4617], ["Te", "2b", 0.5, 0, 0.7432]], "relaxed_in": "r²SCAN+rVV10", "starting_structure": "a calculated one from the Alexandria database"}}, "values": {"exfoliation_energy_meV_per_Å2": 22.9, "exfoliation_energy_meV_per_atom": 55, "layer_band_gap_eV": 0.0, "layer_states_at_fermi_level_per_eV_per_atom": 0.2, "layer_work_function_eV": 5.09, "layer_magnetic_order": "none", "layer_thickness_between_outermost_nuclei_Å": 9.35, "layer_strain_when_freed_percent": {"least": -0.1, "greatest": 0.2}, "layer_spacing_in_the_crystal_Å": 13.09, "shortest_contact_between_layers_Å": 4.32}, "ground_state": {"method": "r²SCAN+rVV10", "program": "dft", "energy_above_hull_meV_per_atom": 7, "magnetic_order": "none"}, "run_times": {"this_property": ["r²SCAN+rVV10 single point, 7 runs (8 atoms): from 20 s (169 k-points, spin-polarised, cell with vacuum) to 52 s (845 k-points) on 16 vCPUs (AMD EPYC), summing to 3.6 min.", "r²SCAN+rVV10 single point, 2 runs (8 atoms, 169 k-points, cell with vacuum): 27 to 40 s each on 4 vCPUs (AMD EPYC).", "r²SCAN+rVV10 relaxation in a fixed cell, 4 runs (8 atoms, 169 k-points, cell with vacuum): from 12 s (2 steps) to 21 s (4 steps) on 16 vCPUs (AMD EPYC), summing to 67 s.", "r²SCAN+rVV10 single point with band energies (8 atoms, 169 k-points, bands at 116 k-points, cell with vacuum): 25 s on 16 vCPUs (AMD EPYC).", "Together these used 87 vCPU-minutes."]}}